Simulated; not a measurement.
{"formula": "YMg2Sb2", "space_group": "P-3m1", "property": "plasma frequency and Fermi velocity", "method": {"name": "r²SCAN+rVV10", "program": "The DFT code and BoltzTraP2 26.3.1", "known_error": "In our tests on 28 metals, its plasma frequencies missed the measured ones by 13% in the median and were mostly too high, most of all in the magnets Fe and FeSn, at 1.7 and 2.6 times the measured."}, "notes": ["BoltzTraP2 interpolated the bands from 1258 irreducible k-points. The sums over the Fermi surface are at 300 K, without spin–orbit coupling. The plasma frequency is Drude's, unscreened. All electrons are taken to have one mean free path λ, which isn't calculated. Correlations that make electrons heavier are left out."], "values": {"plasma_frequency_eV": 3.64, "rms_fermi_velocity_1e5_m_per_s": 6.23, "resistivity_times_mean_free_path_1e-16_ohm_m2": 23.8, "lowest_plasma_frequency_eV": 0.82, "highest_plasma_frequency_eV": 4.43, "resistivity_times_mean_free_path_along_best_axis_1e-16_ohm_m2": 16.2, "resistivity_times_mean_free_path_along_worst_axis_1e-16_ohm_m2": 374}, "structure": {"cell": {"a": 4.624, "c": 7.239}, "sites": [["Y", "1a", 0, 0, 0], ["Mg", "2d", "1/3", "2/3", 0.3587], ["Sb", "2d", "1/3", "2/3", 0.7588]], "relaxed_in": "r²SCAN+rVV10", "starting_structure": "a calculated one from the Alexandria database"}, "ground_state": {"method": "r²SCAN+rVV10", "program": "dft", "energy_above_hull_meV_per_atom": 68, "magnetic_order": "none"}, "notes_on_the_results": {"notes": ["The plasma frequency is 4.43 eV in the ab plane and 0.82 along c, with a root mean square of 3.64. On their own k-mesh, these sums have 0.35 states per eV and atom at the Fermi level.", "The resistivity times λ is 16.2 × 10⁻¹⁶ Ω m² in the ab plane and 374 along c, with a harmonic mean of 23.8."]}, "run_times": {"this_property": ["r²SCAN+rVV10 single point with band energies (5 atoms, 450 k-points, bands at 80 k-points): 10 s on 4 vCPUs (Intel Xeon).", "r²SCAN+rVV10 single point with band energies, 6 runs (5 atoms, 450 k-points): from 6 s (bands at 173 k-points) to 18 s (bands at 1,258 k-points) on 16 vCPUs (Intel Xeon), summing to 64 s.", "BoltzTraP2, band interpolation and Boltzmann transport, 4 runs (5 atoms, 3 bands): from 3 s (80 irreducible k-points) to 9 s (1,258 irreducible k-points) on 4 vCPUs (AMD EPYC), summing to 19 s.", "Together these used 19 vCPU-minutes."]}}